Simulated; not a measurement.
{"material": "amorphous B₀.₉Hf₀.₁O₁.₅₅ on GaN", "family": "amorphous insulators on GaN and silicon carbide", "design": {"channel": "GaN", "host": "B", "guest": "Hf", "share": 0.1, "nitrogen": 0}, "what": "one periodic stack of amorphous B₀.₉Hf₀.₁O₁.₅₅ and GaN(0001), with two interfaces", "formula": "Ga120Hf5B46H18N120O88", "method": "Quenched from the melt with the learned potential PET-MAD, and partly relaxed in r²SCAN with the channel's inner planes held. The barriers use this stack's line-up, HSE06 edges for the channel, and dielectric-dependent PBE0 edges for the vibrating glass. The channel is two mirrored halves, whose backs are capped with hydrogen and face each other across a gap.", "check_against_measurements": {"summary": "Barriers for holes were compared with 18 photoemission values from three groups, mostly of simple oxides on GaN. A change of insulator within one group's values was 0.63 eV off, against 1.03 eV for predicting no change, but among the metal oxides alone it was hardly better than predicting no change. Barriers for electrons failed the same check (1.6 eV off, no better than no change), and oxynitrides, the interface's own dipole and the other properties are unchecked.", "properties": {"barrier for holes": {"bar": "missed, with an error in a change of 0.63 eV, where 0.5 was allowed and predicting no change gives 1.03", "least_change_taken_as_resolved": "0.65 eV"}}, "failed": {"barrier for electrons": "an error in a change of 1.63 eV, against a bar of 0.50 and 1.60 for predicting no change"}}, "caveats": ["The hybrid's gaps of these glasses can miss those of real films by about 2 eV either way. Silica's is 9.9 eV against a measured 8.9 (Afanas'ev and Stesmans, 2000), and MgO's barriers on GaN are 2.3 eV for holes and 0.1 for electrons, against a measured 1.2 and 2.8 (Supardan and colleagues, 2019)."], "caution": "Some of these results are doubtful; see the notes after them.", "quench_ps": 13.8, "barriers_ev": {"electrons": 4.128, "holes": 2.188}, "r2scan_gap_at_one_k_point_ev": 2.046, "largest_force_left_ev_angstrom": 0.136, "structure_from_learned_potential": {"lattice_angstrom": [[9.567, 5.524, 0.0], [-9.567, 5.524, 0.0], [0.0, 0.0, 48.873]], "sites_fractional": [["Ga", 0.9982, 0.4985, 0.5693], ["Ga", 0.1662, 0.8323, 0.5765], ["Ga", 0.0038, 0.0042, 0.5736], ["Ga", 0.1667, 0.3332, 0.5716], ["Ga", 0.3331, 0.6641, 0.5718], ["Ga", 0.3315, 0.1672, 0.5737], ["Ga", 0.504, 0.504, 0.5753], ["Ga", 0.673, 0.8339, 0.5749], ["Ga", 0.4964, 0.9929, 0.5748], ["Ga", 0.6636, 0.3242, 0.5729], ["Ga", 0.8415, 0.6591, 0.5756], ["Ga", 0.8293, 0.1612, 0.573], ["N", 0.1665, 0.6691, 0.561], ["N", 0.331, 0.9977, 0.5616], ["N", 0.1678, 0.1698, 0.5595], ["N", 0.3348, 0.4966, 0.5603], ["N", 0.5034, 0.8298, 0.5608], ["N", 0.499, 0.3343, 0.5618], ["N", 0.6756, 0.6663, 0.5626], ["N", 0.8368, 0.9998, 0.5605], ["N", 0.6618, 0.156, 0.5602], ["N", 0.8276, 0.4913, 0.5593], ["N", 0.002, 0.8331, 0.5622], ["N", 0.9999, 0.331, 0.5592], ["Ga", 0.1674, 0.6686, 0.5207], ["Ga", 0.3329, 0.9993, 0.5216], ["Ga", 0.1668, 0.1668, 0.5203], ["Ga", 0.334, 0.4992, 0.5205], ["Ga", 0.5016, 0.8339, 0.5211], ["Ga", 0.4995, 0.3337, 0.5215], ["Ga", 0.6683, 0.6669, 0.5219], ["Ga", 0.8339, 0.9998, 0.5209], ["Ga", 0.6658, 0.1648, 0.5208], ["Ga", 0.8314, 0.4991, 0.5201], ["Ga", 0.0006, 0.8331, 0.5218], ["Ga", 0.9998, 0.3322, 0.5199], ["N", 0.0, 0.5, 0.5079], ["N", 0.1667, 0.8333, 0.5079], ["N", 0.0, 0.0, 0.5079], ["N", 0.1667, 0.3333, 0.5079], ["N", 0.3333, 0.6667, 0.5079], ["N", 0.3333, 0.1667, 0.5079], ["N", 0.5, 0.5, 0.5079], ["N", 0.6667, 0.8333, 0.5079], ["N", 0.5, 0.0, 0.5079], ["N", 0.6667, 0.3333, 0.5079], ["N", 0.8333, 0.6667, 0.5079], ["N", 0.8333, 0.1667, 0.5079], ["Ga", 0.0, 0.5, 0.4678], ["Ga", 0.1667, 0.8333, 0.4678], ["Ga", 0.0, 0.0, 0.4678], ["Ga", 0.1667, 0.3333, 0.4678], ["Ga", 0.3333, 0.6667, 0.4678], ["Ga", 0.3333, 0.1667, 0.4678], ["Ga", 0.5, 0.5, 0.4678], ["Ga", 0.6667, 0.8333, 0.4678], ["Ga", 0.5, 0.0, 0.4678], ["Ga", 0.6667, 0.3333, 0.4678], ["Ga", 0.8333, 0.6667, 0.4678], ["Ga", 0.8333, 0.1667, 0.4678], ["N", 0.1667, 0.6667, 0.4547], ["N", 0.3333, 1.0, 0.4547], ["N", 0.1667, 0.1667, 0.4547], ["N", 0.3333, 0.5, 0.4547], ["N", 0.5, 0.8333, 0.4547], ["N", 0.5, 0.3333, 0.4547], ["N", 0.6667, 0.6667, 0.4547], ["N", 0.8333, 1.0, 0.4547], ["N", 0.6667, 0.1667, 0.4547], ["N", 0.8333, 0.5, 0.4547], ["N", 0.0, 0.8333, 0.4547], ["N", 1.0, 0.3333, 0.4547], ["Ga", 0.1667, 0.6667, 0.4147], ["Ga", 0.3333, 1.0, 0.4147], ["Ga", 0.1667, 0.1667, 0.4147], ["Ga", 0.3333, 0.5, 0.4147], ["Ga", 0.5, 0.8333, 0.4147], ["Ga", 0.5, 0.3333, 0.4147], ["Ga", 0.6667, 0.6667, 0.4147], ["Ga", 0.8333, 1.0, 0.4147], ["Ga", 0.6667, 0.1667, 0.4147], ["Ga", 0.8333, 0.5, 0.4147], ["Ga", 0.0, 0.8333, 0.4147], ["Ga", 1.0, 0.3333, 0.4147], ["N", 0.0, 0.5, 0.4016], ["N", 0.1667, 0.8333, 0.4016], ["N", 0.0, 0.0, 0.4016], ["N", 0.1667, 0.3333, 0.4016], ["N", 0.3333, 0.6667, 0.4016], ["N", 0.3333, 0.1667, 0.4016], ["N", 0.5, 0.5, 0.4016], ["N", 0.6667, 0.8333, 0.4016], ["N", 0.5, 0.0, 0.4016], ["N", 0.6667, 0.3333, 0.4016], ["N", 0.8333, 0.6667, 0.4016], ["N", 0.8333, 0.1667, 0.4016], ["Ga", 0.0, 0.5, 0.3615], ["Ga", 0.1667, 0.8333, 0.3615], ["Ga", 0.0, 0.0, 0.3615], ["Ga", 0.1667, 0.3333, 0.3615], ["Ga", 0.3333, 0.6667, 0.3615], ["Ga", 0.3333, 0.1667, 0.3615], ["Ga", 0.5, 0.5, 0.3615], ["Ga", 0.6667, 0.8333, 0.3615], ["Ga", 0.5, 0.0, 0.3615], ["Ga", 0.6667, 0.3333, 0.3615], ["Ga", 0.8333, 0.6667, 0.3615], ["Ga", 0.8333, 0.1667, 0.3615], ["N", 0.1667, 0.6667, 0.3484], ["N", 0.3333, 1.0, 0.3484], ["N", 0.1667, 0.1667, 0.3484], ["N", 0.3333, 0.5, 0.3484], ["N", 0.5, 0.8333, 0.3484], ["N", 0.5, 0.3333, 0.3484], ["N", 0.6667, 0.6667, 0.3484], ["N", 0.8333, 1.0, 0.3484], ["N", 0.6667, 0.1667, 0.3484], ["N", 0.8333, 0.5, 0.3484], ["N", 0.0, 0.8333, 0.3484], ["N", 1.0, 0.3333, 0.3484], ["H", 0.3333, 1.0, 0.3276], ["H", 0.1667, 0.1667, 0.3276], ["H", 0.3333, 0.5, 0.3276], ["H", 0.5, 0.8333, 0.3276], ["H", 0.6667, 0.6667, 0.3276], ["H", 0.6667, 0.1667, 0.3276], ["H", 0.8333, 0.5, 0.3276], ["H", 0.0, 0.8333, 0.3276], ["H", 1.0, 0.3333, 0.3276], ["Ga", 0.9966, 0.4939, 0.9992], ["Ga", 0.1687, 0.8325, 0.9994], ["Ga", 0.0068, 0.0023, 0.9997], ["Ga", 0.1655, 0.3336, 0.0007], ["Ga", 0.33, 0.6692, 0.0006], ["Ga", 0.3319, 0.1734, 0.0024], ["Ga", 0.5011, 0.5021, 0.0076], ["Ga", 0.6616, 0.8314, 0.9999], ["Ga", 0.51, 0.0022, 0.0002], ["Ga", 0.6626, 0.3315, 0.9993], ["Ga", 0.8349, 0.6723, 0.9994], ["Ga", 0.8355, 0.1691, 0.9993], ["N", 0.1607, 0.6643, 0.0133], ["N", 0.3379, 0.0039, 0.0107], ["N", 0.167, 0.1697, 0.0147], ["N", 0.3337, 0.5036, 0.0131], ["N", 0.4982, 0.831, 0.0143], ["N", 0.5014, 0.3353, 0.0153], ["N", 0.6692, 0.6674, 0.0146], ["N", 0.8342, 0.9981, 0.0114], ["N", 0.6706, 0.1718, 0.0135], ["N", 0.8295, 0.5013, 0.0112], ["N", 0.0035, 0.8327, 0.0133], ["N", 0.0028, 0.3338, 0.0144], ["Ga", 0.1649, 0.6659, 0.0529], ["Ga", 0.3341, 0.9997, 0.0526], ["Ga", 0.166, 0.1669, 0.0539], ["Ga", 0.3314, 0.5005, 0.0538], ["Ga", 0.5001, 0.8328, 0.0535], ["Ga", 0.5011, 0.3325, 0.0547], ["Ga", 0.6692, 0.6686, 0.0542], ["Ga", 0.8339, 0.0004, 0.0522], ["Ga", 0.668, 0.1677, 0.053], ["Ga", 0.833, 0.5003, 0.0521], ["Ga", 0.0008, 0.8332, 0.053], ["Ga", 0.0, 0.3334, 0.0533], ["N", 0.0, 0.5, 0.0662], ["N", 0.1667, 0.8333, 0.0662], ["N", 0.0, 0.0, 0.0662], ["N", 0.1667, 0.3333, 0.0662], ["N", 0.3333, 0.6667, 0.0662], ["N", 0.3333, 0.1667, 0.0662], ["N", 0.5, 0.5, 0.0662], ["N", 0.6667, 0.8333, 0.0662], ["N", 0.5, 0.0, 0.0662], ["N", 0.6667, 0.3333, 0.0662], ["N", 0.8333, 0.6667, 0.0662], ["N", 0.8333, 0.1667, 0.0662], ["Ga", 0.0, 0.5, 0.1063], ["Ga", 0.1667, 0.8333, 0.1063], ["Ga", 0.0, 0.0, 0.1063], ["Ga", 0.1667, 0.3333, 0.1063], ["Ga", 0.3333, 0.6667, 0.1063], ["Ga", 0.3333, 0.1667, 0.1063], ["Ga", 0.5, 0.5, 0.1063], ["Ga", 0.6667, 0.8333, 0.1063], ["Ga", 0.5, 0.0, 0.1063], ["Ga", 0.6667, 0.3333, 0.1063], ["Ga", 0.8333, 0.6667, 0.1063], ["Ga", 0.8333, 0.1667, 0.1063], ["N", 0.1667, 0.6667, 0.1194], ["N", 0.3333, 1.0, 0.1194], ["N", 0.1667, 0.1667, 0.1194], ["N", 0.3333, 0.5, 0.1194], ["N", 0.5, 0.8333, 0.1194], ["N", 0.5, 0.3333, 0.1194], ["N", 0.6667, 0.6667, 0.1194], ["N", 0.8333, 1.0, 0.1194], ["N", 0.6667, 0.1667, 0.1194], ["N", 0.8333, 0.5, 0.1194], ["N", 0.0, 0.8333, 0.1194], ["N", 1.0, 0.3333, 0.1194], ["Ga", 0.1667, 0.6667, 0.1594], ["Ga", 0.3333, 1.0, 0.1594], ["Ga", 0.1667, 0.1667, 0.1594], ["Ga", 0.3333, 0.5, 0.1594], ["Ga", 0.5, 0.8333, 0.1594], ["Ga", 0.5, 0.3333, 0.1594], ["Ga", 0.6667, 0.6667, 0.1594], ["Ga", 0.8333, 1.0, 0.1594], ["Ga", 0.6667, 0.1667, 0.1594], ["Ga", 0.8333, 0.5, 0.1594], ["Ga", 0.0, 0.8333, 0.1594], ["Ga", 1.0, 0.3333, 0.1594], ["N", 0.0, 0.5, 0.1725], ["N", 0.1667, 0.8333, 0.1725], ["N", 0.0, 0.0, 0.1725], ["N", 0.1667, 0.3333, 0.1725], ["N", 0.3333, 0.6667, 0.1725], ["N", 0.3333, 0.1667, 0.1725], ["N", 0.5, 0.5, 0.1725], ["N", 0.6667, 0.8333, 0.1725], ["N", 0.5, 0.0, 0.1725], ["N", 0.6667, 0.3333, 0.1725], ["N", 0.8333, 0.6667, 0.1725], ["N", 0.8333, 0.1667, 0.1725], ["Ga", 0.0, 0.5, 0.2126], ["Ga", 0.1667, 0.8333, 0.2126], ["Ga", 0.0, 0.0, 0.2126], ["Ga", 0.1667, 0.3333, 0.2126], ["Ga", 0.3333, 0.6667, 0.2126], ["Ga", 0.3333, 0.1667, 0.2126], ["Ga", 0.5, 0.5, 0.2126], ["Ga", 0.6667, 0.8333, 0.2126], ["Ga", 0.5, 0.0, 0.2126], ["Ga", 0.6667, 0.3333, 0.2126], ["Ga", 0.8333, 0.6667, 0.2126], ["Ga", 0.8333, 0.1667, 0.2126], ["N", 0.1667, 0.6667, 0.2257], ["N", 0.3333, 1.0, 0.2257], ["N", 0.1667, 0.1667, 0.2257], ["N", 0.3333, 0.5, 0.2257], ["N", 0.5, 0.8333, 0.2257], ["N", 0.5, 0.3333, 0.2257], ["N", 0.6667, 0.6667, 0.2257], ["N", 0.8333, 1.0, 0.2257], ["N", 0.6667, 0.1667, 0.2257], ["N", 0.8333, 0.5, 0.2257], ["N", 0.0, 0.8333, 0.2257], ["N", 1.0, 0.3333, 0.2257], ["H", 0.3333, 1.0, 0.2465], ["H", 0.1667, 0.1667, 0.2465], ["H", 0.3333, 0.5, 0.2465], ["H", 0.5, 0.8333, 0.2465], ["H", 0.6667, 0.6667, 0.2465], ["H", 0.6667, 0.1667, 0.2465], ["H", 0.8333, 0.5, 0.2465], ["H", 0.0, 0.8333, 0.2465], ["H", 1.0, 0.3333, 0.2465], ["O", 0.3035, 0.3785, 0.641], ["B", 0.7679, 0.7892, 0.953], ["O", 0.1373, 0.5529, 0.7704], ["O", 0.3884, 0.434, 0.8251], ["O", 0.836, 0.8388, 0.7891], ["B", 0.2602, 0.2796, 0.9512], ["B", 0.9485, 0.5469, 0.6213], ["O", 0.9829, 0.4529, 0.6083], ["B", 0.2495, 0.7745, 0.7256], ["O", 0.1672, 0.004, 0.6458], ["O", 0.4539, 0.9056, 0.8715], ["B", 0.2753, 0.4285, 0.7219], ["Hf", 0.9651, 0.882, 0.759], ["B", 0.5059, 0.2523, 0.6721], ["O", 0.0463, 0.0279, 0.6097], ["O", 0.1937, 0.3348, 0.9638], ["O", 0.4142, 0.5203, 0.723], ["B", 0.3515, 0.8987, 0.6275], ["B", 0.6431, 0.2109, 0.8581], ["B", 0.0867, 0.2777, 0.6865], ["O", 0.4319, 0.1868, 0.9269], ["B", 0.5356, 0.787, 0.6642], ["B", 0.7692, 0.7575, 0.7232], ["O", 0.8888, 0.609, 0.6898], ["O", 0.2021, 0.0125, 0.9127], ["O", 0.6359, 0.9172, 0.7459], ["O", 0.3689, 0.2654, 0.9664], ["O", 0.4766, 0.8187, 0.6856], ["O", 0.6354, 0.4725, 0.6164], ["O", 0.9237, 0.5064, 0.7501], ["O", 0.2905, 0.8431, 0.7015], ["B", 0.5702, 0.8447, 0.7659], ["O", 0.3147, 0.6388, 0.6084], ["O", 0.6129, 0.3134, 0.6536], ["Hf", 0.4698, 0.6393, 0.8201], ["O", 0.9762, 0.7241, 0.9091], ["O", 0.7374, 0.3059, 0.7106], ["O", 0.9023, 0.305, 0.8347], ["O", 0.278, 0.8736, 0.7965], ["B", 0.9788, 0.3225, 0.6124], ["B", 0.3063, 0.7976, 0.952], ["B", 0.4161, 0.6322, 0.6221], ["B", 0.6394, 0.1837, 0.6993], ["O", 0.8679, 0.2001, 0.6098], ["O", 0.1915, 0.8224, 0.9593], ["O", 0.0746, 0.0849, 0.7633], ["O", 0.3509, 0.8904, 0.6554], ["B", 0.9381, 0.2337, 0.9051], ["O", 0.9454, 0.6447, 0.6054], ["O", 0.0783, 0.0078, 0.966], ["B", 0.5481, 0.55, 0.7183], ["B", 0.1689, 0.3373, 0.6387], ["O", 0.2472, 0.2384, 0.9248], ["O", 0.6593, 0.676, 0.8182], ["B", 0.9435, 0.7043, 0.883], ["O", 0.7606, 0.2755, 0.8739], ["O", 0.6979, 0.8817, 0.6109], ["O", 0.5877, 0.9958, 0.9677], ["O", 0.6488, 0.9485, 0.9245], ["B", 0.5493, 0.9424, 0.9421], ["O", 0.5356, 0.508, 0.6566], ["O", 0.8896, 0.7095, 0.8198], ["O", 0.1176, 0.341, 0.6122], ["B", 0.1737, 0.07, 0.621], ["O", 0.8331, 0.7069, 0.8689], ["O", 0.6402, 0.6913, 0.7124], ["B", 0.9569, 0.6386, 0.6661], ["B", 0.139, 0.8721, 0.6425], ["O", 0.2153, 0.3691, 0.6976], ["O", 0.2089, 0.85, 0.6179], ["O", 0.5134, 0.1422, 0.8696], ["O", 0.3161, 0.6948, 0.9644], ["B", 0.785, 0.9804, 0.923], ["O", 0.8761, 0.2007, 0.9635], ["O", 0.0127, 0.2303, 0.7896], ["B", 0.4106, 0.3878, 0.6571], ["O", 0.497, 0.5776, 0.6109], ["O", 0.8299, 0.8855, 0.9318], ["O", 0.0554, 0.7718, 0.6598], ["O", 0.8504, 0.7336, 0.9622], ["O", 0.855, 0.9014, 0.7237], ["O", 0.9714, 0.4534, 0.9633], ["O", 0.5997, 0.2932, 0.9633], ["B", 0.294, 0.1443, 0.9198], ["O", 0.313, 0.8402, 0.7499], ["O", 0.8855, 0.0942, 0.9101], ["Hf", 0.8026, 0.0595, 0.719], ["B", 0.8913, 0.2083, 0.7771], ["B", 0.2993, 0.3813, 0.8041], ["B", 0.3176, 0.8719, 0.822], ["B", 0.4307, 0.0081, 0.8609], ["O", 0.6556, 0.2003, 0.8302], ["O", 0.8253, 0.6933, 0.7386], ["O", 0.1366, 0.6417, 0.7259], ["O", 0.2321, 0.2496, 0.7946], ["O", 0.9794, 0.1762, 0.6995], ["O", 0.302, 0.1595, 0.6104], ["O", 0.1028, 0.8248, 0.7644], ["B", 0.1046, 0.1876, 0.7814], ["B", 0.4255, 0.7938, 0.8556], ["O", 0.6747, 0.856, 0.6589], ["O", 0.9313, 0.5305, 0.6484], ["O", 0.4611, 0.952, 0.6113], ["O", 0.6594, 0.2792, 0.6086], ["O", 0.0722, 0.2967, 0.6586], ["B", 0.6328, 0.3535, 0.6268], ["B", 0.3759, 0.8524, 0.6807], ["O", 0.4411, 0.681, 0.648], ["O", 0.2908, 0.4917, 0.7904], ["O", 0.3396, 0.9772, 0.8396], ["O", 0.6658, 0.0779, 0.6971], ["B", 0.0615, 0.5655, 0.7488], ["B", 0.9073, 0.6979, 0.8465], ["B", 0.7853, 0.2433, 0.8187], ["O", 0.9616, 0.3336, 0.9234], ["O", 0.1968, 0.408, 0.7451], ["B", 0.8838, 0.2916, 0.8625], ["O", 0.3502, 0.7709, 0.8307], ["O", 0.5118, 0.1677, 0.6915], ["O", 0.0134, 0.6874, 0.8601], ["B", 0.6066, 0.568, 0.6316], ["O", 0.3937, 0.2737, 0.671], ["O", 0.508, 0.7697, 0.7864], ["B", 0.4775, 0.2522, 0.9513], ["B", 0.9364, 0.3285, 0.9511], ["B", 0.2091, 0.4847, 0.768], ["O", 0.4089, 0.8876, 0.9346], ["Hf", 0.058, 0.8735, 0.9373], ["B", 0.7055, 0.817, 0.6335], ["O", 0.4773, 0.708, 0.858], ["B", 0.7917, 0.7408, 0.8092], ["Hf", 0.791, 0.4956, 0.7211], ["O", 0.9751, 0.2776, 0.8783], ["O", 0.7257, 0.704, 0.6327], ["B", 0.2313, 0.8447, 0.7705], ["O", 0.5936, 0.4597, 0.7221], ["O", 0.8687, 0.1789, 0.7505], ["O", 0.6488, 0.7657, 0.9649], ["O", 0.7894, 0.2142, 0.792]]}, "structure_after_r2scan": {"lattice_angstrom": [[9.567, 5.524, 0.0], [-9.567, 5.524, 0.0], [0.0, 0.0, 48.873]], "sites_fractional": [["Ga", 0.9966, 0.4998, 0.57], ["Ga", 0.1676, 0.8332, 0.5757], ["Ga", 0.9999, 0.0049, 0.5737], ["Ga", 0.1635, 0.3329, 0.5722], ["Ga", 0.3312, 0.6636, 0.572], ["Ga", 0.3271, 0.1636, 0.5745], ["Ga", 0.5033, 0.5023, 0.5772], ["Ga", 0.6706, 0.8334, 0.575], ["Ga", 0.4966, 0.9942, 0.5742], ["Ga", 0.6627, 0.3261, 0.5723], ["Ga", 0.8402, 0.6614, 0.5746], ["Ga", 0.8274, 0.1613, 0.5731], ["N", 0.1646, 0.6681, 0.5607], ["N", 0.3311, 0.9982, 0.5611], ["N", 0.1663, 0.1703, 0.5598], ["N", 0.334, 0.496, 0.5611], ["N", 0.5015, 0.8294, 0.5608], ["N", 0.495, 0.3321, 0.5622], ["N", 0.672, 0.6647, 0.5629], ["N", 0.8335, 0.9998, 0.5603], ["N", 0.6614, 0.1581, 0.5601], ["N", 0.8276, 0.4929, 0.5589], ["N", 0.0025, 0.8357, 0.5621], ["N", 0.9981, 0.3323, 0.5595], ["Ga", 0.1669, 0.6682, 0.5206], ["Ga", 0.3331, 0.9998, 0.5214], ["Ga", 0.167, 0.1672, 0.5206], ["Ga", 0.334, 0.4989, 0.5211], ["Ga", 0.5012, 0.8338, 0.5212], ["Ga", 0.4984, 0.3334, 0.5218], ["Ga", 0.6673, 0.6662, 0.5221], ["Ga", 0.8335, 1.0, 0.5209], ["Ga", 0.6658, 0.1651, 0.5207], ["Ga", 0.8318, 0.4993, 0.52], ["Ga", 0.0009, 0.8339, 0.5217], ["Ga", 0.9997, 0.3325, 0.5201], ["N", 0.0, 0.5, 0.5079], ["N", 0.1667, 0.8333, 0.5079], ["N", 0.0, 0.0, 0.5079], ["N", 0.1667, 0.3333, 0.5079], ["N", 0.3333, 0.6667, 0.5079], ["N", 0.3333, 0.1667, 0.5079], ["N", 0.5, 0.5, 0.5079], ["N", 0.6667, 0.8333, 0.5079], ["N", 0.5, 0.0, 0.5079], ["N", 0.6667, 0.3333, 0.5079], ["N", 0.8333, 0.6667, 0.5079], ["N", 0.8333, 0.1667, 0.5079], ["Ga", 0.0, 0.5, 0.4678], ["Ga", 0.1667, 0.8333, 0.4678], ["Ga", 0.0, 0.0, 0.4678], ["Ga", 0.1667, 0.3333, 0.4678], ["Ga", 0.3333, 0.6667, 0.4678], ["Ga", 0.3333, 0.1667, 0.4678], ["Ga", 0.5, 0.5, 0.4678], ["Ga", 0.6667, 0.8333, 0.4678], ["Ga", 0.5, 0.0, 0.4678], ["Ga", 0.6667, 0.3333, 0.4678], ["Ga", 0.8333, 0.6667, 0.4678], ["Ga", 0.8333, 0.1667, 0.4678], ["N", 0.1667, 0.6667, 0.4547], ["N", 0.3333, 1.0, 0.4547], ["N", 0.1667, 0.1667, 0.4547], ["N", 0.3333, 0.5, 0.4547], ["N", 0.5, 0.8333, 0.4547], ["N", 0.5, 0.3333, 0.4547], ["N", 0.6667, 0.6667, 0.4547], ["N", 0.8333, 1.0, 0.4547], ["N", 0.6667, 0.1667, 0.4547], ["N", 0.8333, 0.5, 0.4547], ["N", 0.0, 0.8333, 0.4547], ["N", 1.0, 0.3333, 0.4547], ["Ga", 0.1667, 0.6667, 0.4147], ["Ga", 0.3333, 1.0, 0.4147], ["Ga", 0.1667, 0.1667, 0.4147], ["Ga", 0.3333, 0.5, 0.4147], ["Ga", 0.5, 0.8333, 0.4147], ["Ga", 0.5, 0.3333, 0.4147], ["Ga", 0.6667, 0.6667, 0.4147], ["Ga", 0.8333, 1.0, 0.4147], ["Ga", 0.6667, 0.1667, 0.4147], ["Ga", 0.8333, 0.5, 0.4147], ["Ga", 0.0, 0.8333, 0.4147], ["Ga", 1.0, 0.3333, 0.4147], ["N", 0.0, 0.5, 0.4016], ["N", 0.1667, 0.8333, 0.4016], ["N", 0.0, 0.0, 0.4016], ["N", 0.1667, 0.3333, 0.4016], ["N", 0.3333, 0.6667, 0.4016], ["N", 0.3333, 0.1667, 0.4016], ["N", 0.5, 0.5, 0.4016], ["N", 0.6667, 0.8333, 0.4016], ["N", 0.5, 0.0, 0.4016], ["N", 0.6667, 0.3333, 0.4016], ["N", 0.8333, 0.6667, 0.4016], ["N", 0.8333, 0.1667, 0.4016], ["Ga", 0.0, 0.5, 0.3615], ["Ga", 0.1667, 0.8333, 0.3615], ["Ga", 0.0, 0.0, 0.3615], ["Ga", 0.1667, 0.3333, 0.3615], ["Ga", 0.3333, 0.6667, 0.3615], ["Ga", 0.3333, 0.1667, 0.3615], ["Ga", 0.5, 0.5, 0.3615], ["Ga", 0.6667, 0.8333, 0.3615], ["Ga", 0.5, 0.0, 0.3615], ["Ga", 0.6667, 0.3333, 0.3615], ["Ga", 0.8333, 0.6667, 0.3615], ["Ga", 0.8333, 0.1667, 0.3615], ["N", 0.1667, 0.6667, 0.3484], ["N", 0.3333, 1.0, 0.3484], ["N", 0.1667, 0.1667, 0.3484], ["N", 0.3333, 0.5, 0.3484], ["N", 0.5, 0.8333, 0.3484], ["N", 0.5, 0.3333, 0.3484], ["N", 0.6667, 0.6667, 0.3484], ["N", 0.8333, 1.0, 0.3484], ["N", 0.6667, 0.1667, 0.3484], ["N", 0.8333, 0.5, 0.3484], ["N", 0.0, 0.8333, 0.3484], ["N", 1.0, 0.3333, 0.3484], ["H", 0.3333, 1.0, 0.3276], ["H", 0.1667, 0.1667, 0.3276], ["H", 0.3333, 0.5, 0.3276], ["H", 0.5, 0.8333, 0.3276], ["H", 0.6667, 0.6667, 0.3276], ["H", 0.6667, 0.1667, 0.3276], ["H", 0.8333, 0.5, 0.3276], ["H", 0.0, 0.8333, 0.3276], ["H", 1.0, 0.3333, 0.3276], ["Ga", 0.9971, 0.4941, 0.9993], ["Ga", 0.1693, 0.8328, 0.9991], ["Ga", 0.0077, 0.0028, 0.9996], ["Ga", 0.1663, 0.3339, 0.0007], ["Ga", 0.3306, 0.6701, 0.0004], ["Ga", 0.3323, 0.1735, 0.0024], ["Ga", 0.5016, 0.5028, 0.0071], ["Ga", 0.6618, 0.8318, 0.9998], ["Ga", 0.5111, 0.0027, 0.9999], ["Ga", 0.6624, 0.3313, 0.9991], ["Ga", 0.8353, 0.6729, 0.9994], ["Ga", 0.8361, 0.1696, 0.999], ["N", 0.1612, 0.6648, 0.0132], ["N", 0.3386, 0.0043, 0.0107], ["N", 0.1677, 0.1699, 0.0148], ["N", 0.3343, 0.5044, 0.013], ["N", 0.499, 0.8317, 0.0143], ["N", 0.5015, 0.3358, 0.0151], ["N", 0.6698, 0.6679, 0.0145], ["N", 0.835, 0.9987, 0.0114], ["N", 0.6714, 0.1722, 0.0135], ["N", 0.8298, 0.5014, 0.0111], ["N", 0.0046, 0.8332, 0.0132], ["N", 0.0035, 0.334, 0.0144], ["Ga", 0.1649, 0.666, 0.0529], ["Ga", 0.3342, 0.9997, 0.0524], ["Ga", 0.1659, 0.1669, 0.0538], ["Ga", 0.3315, 0.5006, 0.0537], ["Ga", 0.5001, 0.833, 0.0534], ["Ga", 0.5011, 0.3327, 0.0545], ["Ga", 0.6691, 0.6686, 0.0541], ["Ga", 0.834, 0.0005, 0.0521], ["Ga", 0.668, 0.1678, 0.0529], ["Ga", 0.8328, 0.5003, 0.052], ["Ga", 0.0009, 0.8333, 0.0529], ["Ga", 0.0001, 0.3333, 0.0533], ["N", 0.0, 0.5, 0.0662], ["N", 0.1667, 0.8333, 0.0662], ["N", 0.0, 0.0, 0.0662], ["N", 0.1667, 0.3333, 0.0662], ["N", 0.3333, 0.6667, 0.0662], ["N", 0.3333, 0.1667, 0.0662], ["N", 0.5, 0.5, 0.0662], ["N", 0.6667, 0.8333, 0.0662], ["N", 0.5, 0.0, 0.0662], ["N", 0.6667, 0.3333, 0.0662], ["N", 0.8333, 0.6667, 0.0662], ["N", 0.8333, 0.1667, 0.0662], ["Ga", 0.0, 0.5, 0.1063], ["Ga", 0.1667, 0.8333, 0.1063], ["Ga", 0.0, 0.0, 0.1063], ["Ga", 0.1667, 0.3333, 0.1063], ["Ga", 0.3333, 0.6667, 0.1063], ["Ga", 0.3333, 0.1667, 0.1063], ["Ga", 0.5, 0.5, 0.1063], ["Ga", 0.6667, 0.8333, 0.1063], ["Ga", 0.5, 0.0, 0.1063], ["Ga", 0.6667, 0.3333, 0.1063], ["Ga", 0.8333, 0.6667, 0.1063], ["Ga", 0.8333, 0.1667, 0.1063], ["N", 0.1667, 0.6667, 0.1194], ["N", 0.3333, 1.0, 0.1194], ["N", 0.1667, 0.1667, 0.1194], ["N", 0.3333, 0.5, 0.1194], ["N", 0.5, 0.8333, 0.1194], ["N", 0.5, 0.3333, 0.1194], ["N", 0.6667, 0.6667, 0.1194], ["N", 0.8333, 1.0, 0.1194], ["N", 0.6667, 0.1667, 0.1194], ["N", 0.8333, 0.5, 0.1194], ["N", 0.0, 0.8333, 0.1194], ["N", 1.0, 0.3333, 0.1194], ["Ga", 0.1667, 0.6667, 0.1594], ["Ga", 0.3333, 1.0, 0.1594], ["Ga", 0.1667, 0.1667, 0.1594], ["Ga", 0.3333, 0.5, 0.1594], ["Ga", 0.5, 0.8333, 0.1594], ["Ga", 0.5, 0.3333, 0.1594], ["Ga", 0.6667, 0.6667, 0.1594], ["Ga", 0.8333, 1.0, 0.1594], ["Ga", 0.6667, 0.1667, 0.1594], ["Ga", 0.8333, 0.5, 0.1594], ["Ga", 0.0, 0.8333, 0.1594], ["Ga", 1.0, 0.3333, 0.1594], ["N", 0.0, 0.5, 0.1725], ["N", 0.1667, 0.8333, 0.1725], ["N", 0.0, 0.0, 0.1725], ["N", 0.1667, 0.3333, 0.1725], ["N", 0.3333, 0.6667, 0.1725], ["N", 0.3333, 0.1667, 0.1725], ["N", 0.5, 0.5, 0.1725], ["N", 0.6667, 0.8333, 0.1725], ["N", 0.5, 0.0, 0.1725], ["N", 0.6667, 0.3333, 0.1725], ["N", 0.8333, 0.6667, 0.1725], ["N", 0.8333, 0.1667, 0.1725], ["Ga", 0.0, 0.5, 0.2126], ["Ga", 0.1667, 0.8333, 0.2126], ["Ga", 0.0, 0.0, 0.2126], ["Ga", 0.1667, 0.3333, 0.2126], ["Ga", 0.3333, 0.6667, 0.2126], ["Ga", 0.3333, 0.1667, 0.2126], ["Ga", 0.5, 0.5, 0.2126], ["Ga", 0.6667, 0.8333, 0.2126], ["Ga", 0.5, 0.0, 0.2126], ["Ga", 0.6667, 0.3333, 0.2126], ["Ga", 0.8333, 0.6667, 0.2126], ["Ga", 0.8333, 0.1667, 0.2126], ["N", 0.1667, 0.6667, 0.2257], ["N", 0.3333, 1.0, 0.2257], ["N", 0.1667, 0.1667, 0.2257], ["N", 0.3333, 0.5, 0.2257], ["N", 0.5, 0.8333, 0.2257], ["N", 0.5, 0.3333, 0.2257], ["N", 0.6667, 0.6667, 0.2257], ["N", 0.8333, 1.0, 0.2257], ["N", 0.6667, 0.1667, 0.2257], ["N", 0.8333, 0.5, 0.2257], ["N", 0.0, 0.8333, 0.2257], ["N", 1.0, 0.3333, 0.2257], ["H", 0.3333, 1.0, 0.2465], ["H", 0.1667, 0.1667, 0.2465], ["H", 0.3333, 0.5, 0.2465], ["H", 0.5, 0.8333, 0.2465], ["H", 0.6667, 0.6667, 0.2465], ["H", 0.6667, 0.1667, 0.2465], ["H", 0.8333, 0.5, 0.2465], ["H", 0.0, 0.8333, 0.2465], ["H", 1.0, 0.3333, 0.2465], ["O", 0.2853, 0.3603, 0.6403], ["B", 0.7687, 0.7904, 0.9529], ["O", 0.1281, 0.5812, 0.7695], ["O", 0.3731, 0.4019, 0.8132], ["O", 0.83, 0.8252, 0.7903], ["B", 0.2578, 0.2767, 0.9511], ["B", 0.9223, 0.54, 0.6212], ["O", 0.9747, 0.4567, 0.6096], ["B", 0.248, 0.813, 0.725], ["O", 0.127, 0.9682, 0.6437], ["O", 0.4014, 0.8573, 0.869], ["B", 0.2606, 0.445, 0.7221], ["Hf", 0.9377, 0.8961, 0.7571], ["B", 0.4866, 0.2455, 0.6723], ["O", 0.0341, 0.0427, 0.6098], ["O", 0.1926, 0.3331, 0.9638], ["O", 0.3976, 0.5197, 0.7281], ["B", 0.3576, 0.9149, 0.6263], ["B", 0.6279, 0.188, 0.8638], ["B", 0.0826, 0.3051, 0.6868], ["O", 0.4322, 0.1897, 0.9264], ["B", 0.5285, 0.8014, 0.6641], ["B", 0.7459, 0.7761, 0.7209], ["O", 0.8867, 0.6379, 0.6882], ["O", 0.2024, 0.0118, 0.9124], ["O", 0.6611, 0.9571, 0.7556], ["O", 0.3668, 0.2626, 0.9662], ["O", 0.4761, 0.8475, 0.6843], ["O", 0.6015, 0.4638, 0.6161], ["O", 0.9188, 0.545, 0.7488], ["O", 0.2934, 0.8767, 0.7006], ["B", 0.5758, 0.8495, 0.7678], ["O", 0.3064, 0.6473, 0.6087], ["O", 0.5812, 0.2967, 0.6515], ["Hf", 0.4477, 0.6086, 0.814], ["O", 0.9695, 0.7196, 0.9103], ["O", 0.7376, 0.3391, 0.7037], ["O", 0.8836, 0.322, 0.8377], ["O", 0.2715, 0.9295, 0.7951], ["B", 0.9687, 0.3252, 0.613], ["B", 0.3077, 0.8001, 0.9517], ["B", 0.4047, 0.6406, 0.6233], ["B", 0.639, 0.2028, 0.6995], ["O", 0.8586, 0.203, 0.6098], ["O", 0.1929, 0.8246, 0.959], ["O", 0.9729, 0.0941, 0.7593], ["O", 0.3511, 0.9194, 0.6543], ["B", 0.9427, 0.2356, 0.9051], ["O", 0.9316, 0.6436, 0.6053], ["O", 0.0798, 0.0087, 0.9659], ["B", 0.5311, 0.5596, 0.7199], ["B", 0.1565, 0.3384, 0.6385], ["O", 0.2446, 0.2365, 0.9246], ["O", 0.6429, 0.667, 0.8184], ["B", 0.9281, 0.6943, 0.8846], ["O", 0.7482, 0.2521, 0.8789], ["O", 0.6988, 0.8777, 0.6108], ["O", 0.5879, 0.9965, 0.9674], ["O", 0.6506, 0.9503, 0.9242], ["B", 0.5505, 0.9441, 0.9417], ["O", 0.5119, 0.5003, 0.658], ["O", 0.8654, 0.6837, 0.8217], ["O", 0.1078, 0.3436, 0.6121], ["B", 0.152, 0.0546, 0.6209], ["O", 0.8398, 0.7309, 0.8702], ["O", 0.6116, 0.7015, 0.7128], ["B", 0.9443, 0.6349, 0.6644], ["B", 0.1366, 0.8532, 0.6404], ["O", 0.2159, 0.3951, 0.6963], ["O", 0.216, 0.8519, 0.6157], ["O", 0.504, 0.0999, 0.8761], ["O", 0.3184, 0.6983, 0.9644], ["B", 0.787, 0.9823, 0.9229], ["O", 0.877, 0.2024, 0.9633], ["O", 0.9754, 0.2668, 0.789], ["B", 0.3897, 0.3777, 0.6582], ["O", 0.4823, 0.5821, 0.6126], ["O", 0.8314, 0.8867, 0.9318], ["O", 0.0734, 0.7384, 0.656], ["O", 0.8502, 0.7341, 0.9622], ["O", 0.8296, 0.9185, 0.721], ["O", 0.9762, 0.4555, 0.9633], ["O", 0.5987, 0.2935, 0.9632], ["B", 0.2935, 0.1444, 0.9195], ["O", 0.3095, 0.8811, 0.7493], ["O", 0.8887, 0.0962, 0.9104], ["Hf", 0.8153, 0.1021, 0.7256], ["B", 0.8579, 0.2651, 0.7779], ["B", 0.264, 0.3626, 0.7964], ["B", 0.3102, 0.901, 0.819], ["B", 0.4097, 0.9825, 0.8625], ["O", 0.6351, 0.2014, 0.8357], ["O", 0.8103, 0.7159, 0.7357], ["O", 0.1342, 0.6813, 0.7258], ["O", 0.1701, 0.2339, 0.7872], ["O", 0.9782, 0.2142, 0.7022], ["O", 0.2851, 0.1326, 0.611], ["O", 0.1115, 0.8978, 0.7606], ["B", 0.0381, 0.1987, 0.7781], ["B", 0.372, 0.7639, 0.8482], ["O", 0.6661, 0.8612, 0.6584], ["O", 0.881, 0.5183, 0.6476], ["O", 0.4706, 0.9665, 0.611], ["O", 0.6686, 0.2985, 0.6084], ["O", 0.0634, 0.3135, 0.6587], ["B", 0.615, 0.3521, 0.626], ["B", 0.3765, 0.8825, 0.6798], ["O", 0.4285, 0.6905, 0.6493], ["O", 0.2571, 0.4836, 0.7879], ["O", 0.337, 0.9907, 0.8405], ["O", 0.669, 0.1001, 0.7039], ["B", 0.0568, 0.6014, 0.7479], ["B", 0.8847, 0.6795, 0.8486], ["B", 0.7634, 0.2698, 0.8227], ["O", 0.9728, 0.3371, 0.9236], ["O", 0.1658, 0.4271, 0.7422], ["B", 0.8725, 0.2904, 0.865], ["O", 0.328, 0.7861, 0.8228], ["O", 0.5053, 0.1702, 0.6921], ["O", 0.9657, 0.6351, 0.8627], ["B", 0.582, 0.5634, 0.6329], ["O", 0.3735, 0.2655, 0.6728], ["O", 0.4932, 0.7402, 0.7808], ["B", 0.4765, 0.2518, 0.9511], ["B", 0.9422, 0.3309, 0.951], ["B", 0.1833, 0.4985, 0.7662], ["O", 0.4101, 0.8892, 0.9342], ["Hf", 0.0578, 0.8747, 0.937], ["B", 0.6969, 0.8135, 0.6343], ["O", 0.4003, 0.6582, 0.8492], ["B", 0.7775, 0.7257, 0.8102], ["Hf", 0.7842, 0.5183, 0.7188], ["O", 0.9732, 0.279, 0.8781], ["O", 0.7069, 0.6944, 0.6353], ["B", 0.2324, 0.9021, 0.7685], ["O", 0.5852, 0.4757, 0.7217], ["O", 0.8341, 0.247, 0.7512], ["O", 0.6494, 0.7672, 0.9647], ["O", 0.7653, 0.2754, 0.795]]}, "definitions": "The barrier for holes is the channel's valence edge less the insulator's, and that for electrons is the insulator's conduction edge less the channel's. By our own rule, the glass's valence edge passes over one filled level for every 20 anions, which in oxides usually puts it 0.2 to 0.7 eV under the highest, and with nitrogen can put it further. Its conduction edge passes over up to as many empty levels that are spread over fewer than ten atoms.", "notes_on_the_results": {"known_limit": "Against 12 measured cases on GaN and SiC, ten of this method's conduction edges were within about 0.8 eV, as often high as low. MgO's was about 3 eV too low, and that of an oxide of Al and Ti 1.5 eV too high. So a change in the barrier for electrons between insulators was no better than predicting none. "}, "run_times": ["r²SCAN and HSE06 on the channel's crystal (4 atoms): 11 s on 16 vCPUs (Intel Xeon).", "melt, quench and vibrations of the glass with PET-MAD, 6 runs (125 atoms): 3,006 to 3,530 s each on 4 vCPUs (AMD EPYC, Intel Xeon).", "r²SCAN relaxation of the glass in the DFT code, 6 runs (125 atoms): 363 to 659 s each on 16 vCPUs (AMD EPYC).", "levels of the glass in the DFT code, once with HSE06 and twice with dielectric-dependent PBE0, 6 runs (125 atoms): 236 to 703 s each on 16 vCPUs (AMD EPYC, Intel Xeon).", "melt and quench of the insulator on the channel with PET-MAD, 10 runs (307 atoms): 1,235 to 3,859 s each on 16 vCPUs (AMD EPYC).", "r²SCAN relaxation of the stack in the DFT code, 10 runs (397 atoms): 432 to 1,212 s each on 16 vCPUs (AMD EPYC, Intel Xeon)."]}